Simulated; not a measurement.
{"material": "amorphous Hf₅₁Sc₄₉ oxide", "family": "amorphous high-κ oxides", "design": {"base": "Hf", "second": "Sc", "second_percent": 49, "third": null, "third_percent": 0, "fourth": null, "fourth_percent": 0, "nitrogen": 0}, "nominal_atomic_percent": {"Hf": 18.51, "O": 63.7, "Sc": 17.79}, "method": "One cell of this glass, which learned potentials quenched from the melt and DFT then relaxed. One cell's values scatter about the glass's. Springs kept the hot anions from pairing. So fast a quench leaves more disorder than a real glass has, and the composition may really crystallise or unmix. VASP then calculated the cells in r²SCAN+rVV10 at one k-point, without spin. A cell counts as relaxed if no force is over 0.15 eV/Å. A learned potential proposes how the ions follow a strain or a field, and directions in which it slides are pinned. That can leave one cell's modulus a fifth too high. The moduli are Voigt's averages, an upper bound. Neighbours are counted within 1.32 times the cation's usual distance to its three nearest anions, and their means are over the cations. The mean bond length averages each kind of bond's median. The formation energy is from the elements' crystals and molecules, whose runs had their own cutoff and k-meshes, with no correction. The electrons' responses are plain r²SCAN's. The spectrum is of independent electrons on a finer mesh, with the empty bands raised by HSE06's shift. Tauc's line is fitted where α is 30,000 to 200,000 per cm, and no gap is given where it ends well below the cells' lowest transitions. The index is at 633 nm, from ε∞ in a finite field, with that spectrum's dispersion.", "check_against_measurements": {"summary": "Against measurements on dense films and bulk glasses of oxides and oxynitrides, this method's mean error, and its root-mean-square error in a change, were: density 1% low and 5% (45 cases); Young's modulus 18% low and 21% (29 cases); index 1% high and 3% (34 cases); dielectric constant κ 3% low and 37% (76 cases); Tauc gap 13% low and 23% (31 cases, and 1 with no value). Over amorphous materials of all sorts, they were 1% high and 2% for 50 bond lengths, and 1% high and 13% for 53 coordination numbers. No formation energy or thermal conductivity was compared.", "properties": {"density": {"bar": "met", "least_change_taken_as_resolved": "12%"}, "Young's modulus": {"bar": "missed, with an error in a change of 21% (23% among films), against a bar of 11% and 64% for predicting no change", "least_change_taken_as_resolved": "26%"}, "refractive index": {"bar": "missed, with an error in a change of 4.1% among films, against a bar of 3.5% and 19% for predicting no change", "least_change_taken_as_resolved": "7%"}, "dielectric constant κ": {"bar": "missed, with an error in a change of 37% (45% among films), against a bar of 15% and 90% for predicting no change", "least_change_taken_as_resolved": "57%"}, "Tauc gap": {"bar": "missed, with an error in a change of 23%, against a bar of 9% and 39% for predicting no change", "least_change_taken_as_resolved": "26%"}, "mean bond length": {"bar": "missed, with an error in a change of 2.7% among films, against a bar of 2% and 22% for predicting no change", "least_change_taken_as_resolved": "4%"}, "mean coordination number": {"bar": "missed, with an error in a change of 13% (15% among films), against a bar of 10% and 69% for predicting no change", "least_change_taken_as_resolved": "17%"}}}, "atoms_in_the_cell": {"Hf": 19, "O": 65, "Sc": 18}, "density_g_per_cm3": 6.861, "youngs_modulus_gpa": 146.761, "mean_coordination": 6.081, "mean_bond_length_angstrom": 2.096, "formation_energy_ev_per_atom": -3.759, "static_dielectric_constant": 18.888, "refractive_index": 2.077, "tauc_gap_ev": 5.356, "bulk_modulus_gpa": 141.276, "shear_modulus_gpa": 55.304, "electronic_dielectric_constant": 4.183, "hse06_gap_between_levels_at_gamma_ev": 5.372, "failures": [], "structure_from_the_learned_potential": {"cubic_cell_side_angstrom": 10.834, "positions_angstrom": {"Hf": [[5.122, 9.228, 0.443], [7.837, 10.809, 10.042], [2.711, 3.289, 9.175], [2.653, 2.053, 3.524], [7.313, 8.644, 4.565], [0.651, 5.834, 8.121], [2.35, 8.821, 9.061], [5.537, 3.877, 3.202], [8.387, 3.675, 5.806], [5.904, 0.838, 5.58], [1.031, 3.051, 6.323], [4.117, 8.69, 6.032], [0.435, 3.541, 0.47], [4.117, 6.924, 3.211], [9.958, 10.018, 2.333], [1.722, 0.034, 6.571], [6.368, 6.332, 0.372], [8.002, 3.558, 0.522], [2.116, 9.527, 1.535]], "O": [[1.492, 1.209, 4.924], [4.521, 5.232, 4.498], [7.2, 1.941, 10.287], [3.847, 4.802, 9.857], [9.442, 4.059, 9.997], [2.318, 2.682, 0.293], [4.524, 2.254, 4.676], [2.602, 6.007, 2.115], [3.815, 10.772, 6.05], [0.416, 10.486, 0.752], [9.493, 0.771, 3.393], [0.291, 7.101, 6.666], [6.709, 8.173, 0.962], [9.628, 2.441, 1.134], [5.098, 4.464, 7.49], [2.777, 2.233, 7.159], [1.821, 8.076, 0.106], [5.966, 10.122, 9.52], [9.462, 0.799, 9.307], [0.409, 9.341, 8.78], [8.134, 8.33, 6.347], [4.153, 2.853, 2.229], [6.543, 3.84, 5.025], [10.71, 9.818, 5.86], [5.326, 8.127, 4.361], [0.056, 6.527, 3.967], [2.311, 0.115, 8.527], [0.083, 1.333, 7.141], [4.242, 8.981, 8.17], [10.387, 4.179, 7.266], [10.172, 2.714, 5.131], [6.062, 9.752, 6.276], [7.899, 3.302, 7.864], [7.982, 5.497, 1.299], [7.381, 6.653, 4.121], [5.718, 1.484, 7.444], [3.906, 8.607, 2.021], [8.902, 4.389, 3.906], [5.346, 5.582, 2.026], [0.857, 9.207, 3.073], [2.842, 7.547, 4.64], [1.23, 4.98, 10.068], [4.321, 2.01, 9.579], [7.951, 5.496, 6.611], [2.155, 3.846, 4.781], [4.511, 7.258, 10.531], [6.667, 6.824, 9.089], [5.243, 7.136, 6.825], [8.891, 8.596, 3.226], [6.739, 10.635, 3.928], [6.714, 4.528, 10.072], [8.318, 9.299, 8.794], [2.13, 4.511, 7.424], [1.085, 2.989, 2.596], [0.712, 2.467, 9.388], [2.79, 0.52, 2.261], [3.321, 10.2, 10.662], [5.556, 0.234, 1.237], [10.611, 4.928, 1.854], [9.726, 6.653, 8.762], [7.882, 1.532, 5.734], [8.37, 10.486, 1.086], [7.06, 2.804, 2.293], [2.465, 6.851, 8.653], [2.166, 8.907, 6.66]], "Sc": [[9.07, 6.17, 3.024], [6.068, 2.996, 8.77], [6.645, 8.613, 7.95], [0.871, 8.071, 5.0], [4.382, 0.274, 8.356], [9.924, 2.872, 3.091], [2.675, 6.216, 0.057], [8.191, 5.404, 8.603], [6.275, 5.862, 5.622], [9.68, 2.624, 8.565], [3.917, 3.764, 6.052], [7.138, 0.754, 2.276], [3.882, 1.455, 0.726], [4.592, 6.224, 8.569], [9.793, 8.436, 7.597], [0.503, 0.349, 9.658], [9.734, 0.734, 5.473], [1.232, 5.15, 3.244]]}}, "structure_relaxed_by_dft": {"cubic_cell_side_angstrom": 10.824, "positions_angstrom": {"Hf": [[5.12, 9.215, 0.456], [7.831, 10.797, 10.036], [2.69, 3.279, 9.161], [2.644, 2.067, 3.512], [7.305, 8.649, 4.567], [0.661, 5.819, 8.111], [2.348, 8.814, 9.042], [5.529, 3.879, 3.2], [8.372, 3.658, 5.802], [5.865, 0.826, 5.578], [1.024, 3.045, 6.304], [4.111, 8.679, 6.019], [0.427, 3.542, 0.47], [4.115, 6.915, 3.217], [9.954, 10.01, 2.321], [1.733, 0.051, 6.563], [6.369, 6.325, 0.375], [7.986, 3.549, 0.521], [2.117, 9.522, 1.536]], "O": [[1.483, 1.221, 4.913], [4.514, 5.234, 4.503], [7.188, 1.937, 10.276], [3.845, 4.789, 9.848], [9.434, 4.053, 9.99], [2.303, 2.653, 0.289], [4.517, 2.271, 4.67], [2.606, 6.002, 2.114], [3.815, 10.763, 6.015], [0.425, 10.47, 0.745], [9.462, 0.763, 3.389], [0.301, 7.094, 6.665], [6.725, 8.176, 0.944], [9.614, 2.436, 1.136], [5.094, 4.454, 7.485], [2.757, 2.221, 7.141], [1.831, 8.071, 0.097], [5.963, 10.113, 9.514], [9.459, 0.801, 9.313], [0.411, 9.344, 8.767], [8.122, 8.306, 6.347], [4.137, 2.861, 2.224], [6.544, 3.848, 5.014], [10.702, 9.808, 5.856], [5.32, 8.133, 4.35], [0.051, 6.527, 3.967], [2.322, 0.118, 8.521], [0.083, 1.326, 7.136], [4.247, 8.968, 8.164], [10.384, 4.175, 7.259], [10.154, 2.695, 5.132], [6.057, 9.737, 6.271], [7.888, 3.297, 7.855], [7.97, 5.48, 1.306], [7.365, 6.654, 4.116], [5.712, 1.469, 7.449], [3.904, 8.601, 2.025], [8.896, 4.379, 3.892], [5.345, 5.583, 2.033], [0.861, 9.191, 3.065], [2.837, 7.534, 4.644], [1.244, 4.956, 10.04], [4.316, 2.017, 9.574], [7.952, 5.487, 6.616], [2.148, 3.846, 4.761], [4.515, 7.243, 10.534], [6.662, 6.818, 9.075], [5.227, 7.122, 6.816], [8.885, 8.601, 3.237], [6.719, 10.634, 3.932], [6.702, 4.526, 10.062], [8.314, 9.291, 8.787], [2.145, 4.506, 7.396], [1.068, 2.994, 2.584], [0.71, 2.466, 9.366], [2.782, 0.524, 2.255], [3.337, 10.188, 10.645], [5.561, 0.234, 1.24], [10.607, 4.953, 1.829], [9.735, 6.649, 8.767], [7.865, 1.522, 5.742], [8.374, 10.479, 1.083], [7.045, 2.805, 2.291], [2.475, 6.836, 8.645], [2.168, 8.907, 6.665]], "Sc": [[9.057, 6.17, 3.021], [6.06, 2.998, 8.759], [6.634, 8.608, 7.945], [0.87, 8.069, 4.997], [4.393, 0.267, 8.397], [9.905, 2.858, 3.094], [2.676, 6.208, 0.063], [8.191, 5.404, 8.6], [6.282, 5.863, 5.625], [9.668, 2.616, 8.554], [3.899, 3.785, 6.042], [7.148, 0.756, 2.284], [3.886, 1.455, 0.729], [4.586, 6.216, 8.565], [9.79, 8.422, 7.599], [0.512, 0.357, 9.65], [9.711, 0.721, 5.474], [1.22, 5.151, 3.234]]}}, "run_times": ["melt and quench on the learned potential PET-MAD-S 1.6 (with VASP's single points, to correct its pressure), 6 runs (99 to 102 atoms): 4,154 to 8,213 s each on 4 vCPUs (AMD EPYC, Intel Xeon).", "r²SCAN+rVV10 relaxation in VASP, 6 runs (99 to 102 atoms): 336 to 655 s each on 16 vCPUs (AMD EPYC, Intel Xeon).", "r²SCAN response to a field in VASP, 4 runs (99 to 102 atoms): 1,469 to 3,543 s each on 16 vCPUs (AMD EPYC).", "r²SCAN+rVV10 force constants in VASP, 4 runs (99 to 102 atoms): 795 to 842 s each on 16 vCPUs (AMD EPYC, Intel Xeon).", "r²SCAN+rVV10 elastic constants in VASP, 6 runs (99 to 102 atoms): 792 to 2,202 s each on 16 vCPUs (AMD EPYC, Intel Xeon).", "HSE06 levels in VASP, 4 runs (99 to 102 atoms): 155 to 380 s each on 16 vCPUs (AMD EPYC).", "r²SCAN optical spectrum in VASP, 4 runs (99 to 102 atoms): 543 to 980 s each on 16 vCPUs (AMD EPYC, Intel Xeon)."]}